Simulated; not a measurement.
{"fragment": "H", "formula": "H", "covered_by": "F*, 21 in the cell, or 16.9 a nm²", "face": "tetragonal WSi₂(112)", "about": "Part of a network of reactions for the thermal atomic layer deposition of WSi2 on itself. The slab was cut from the crystal at rev-vdW-DF2's lattice (a = 3.226, c = 7.858 Å), and is 8.4 Å thick, with its lowest 57% of atoms held and Si outermost. In rev-vdW-DF2 it had the lowest surface energy of 19 endings of 9 low-index faces that aren't polar, each in its smallest cell, at chemical potentials midway between those of the film's equilibria with its two neighbouring solids. In rev-vdW-DF2's tests of this slab with Cl, CO and an adatom, a finer k-mesh than the energies' moved an energy of adsorption by up to 0.005 eV (0.3%), a wider cell (where the site was the same) by 0.04 eV (2.4%), and more held layers by 0.09 eV (5.5%), where the percentages are of those energies' mean size. Its outer atoms shift off their symmetric places, in patterns that lie within 0.02 eV a cell of one another. The film is taken to be this form of the crystal, though it may grow in another, or be amorphous.", "method": "Plane-wave PAW DFT in our DFT code. rev-vdW-DF2 made the structures and vibrations, from starts that learned potentials proposed, and r²SCAN+rVV10, optB88-vdW and RPBE are single points on those structures. optB88-vdW is close kin to rev-vdW-DF2, so their agreement shows little. RPBE has no dispersion, so it binds large fragments too weakly, to the slab and to each other. A star marks what is adsorbed. Energies are electronic, with no zero-point energy unless they say so. PET-MAD ran with D3 dispersion. The slab is W24Si60, with its lowest 48 atoms held, in a cell of 1.24 nm² by 25 Å, with a dipole correction. Its k-mesh is 2×2 shifted for structures and 3×3 for energies, which are extrapolated from a Gaussian smearing of 0.2 eV. Each energy had a search for lower electronic states. rev-vdW-DF2's also tested for a magnet, and the other methods have spin only where it found one. In a bond or a structure the slab's atoms are marked (s) and the layer's (l), and z is from the slab's highest atom under the layer alone. Atoms count as bonded within 1.22 times the sum of their covalent radii plus 0.1 Å, and hollows of different stacking aren't told apart. Wavenumbers are with the slab held still, so by the reduced mass the stretch of a bond to one of its atoms is too low, by up to about half where that atom is much the lighter. The layer is held still too, so the stretch of a heavy atom's bond to one of its light atoms can be several times too low. The layer's copies are spectators, and whatever the equation names is added to them. Every structure has that same count, which stay whole on the slab but are arranged anew, and its energy is taken against the layer alone, as its own search arranged it, which needn't be the lowest way. What is added can squeeze the spectators into the rest of a small cell, which can cost more than on a wide face at this coverage. Only a metal atom that is added, bare or in a complex, may bond to spectators, and not if one of its ligands is their like. Any other bond to one counts as another species, and so as another step. Whether such a layer would form, or last at a process's temperature, isn't tested here.", "the_layer_alone_in_rev-vdW-DF2": {"copies_by_their_bonds": {"F to 1 Si": 13, "F to 1 Si and 1 W": 4, "F to 2 Si": 4}, "it_rebuilds_the_face": "It moves atoms of the slab by up to about 1.4 Å."}, "known_errors": ["Against 9 binding energies of H, O and small molecules on Ru, Rh and Ir, derived from measurements, the mean absolute error was 0.33 eV (29% of the mean size) in rev-vdW-DF2, 0.49 (43%) in r²SCAN+rVV10, 0.33 (29%) in optB88-vdW and 0.29 (25%) in RPBE. In rev-vdW-DF2, all of them were too strong. RPBE's error is mostly that of NH₃ and two alkanes, which it binds too weakly or not at all. In rev-vdW-DF2, 7 differences between them of over 0.2 eV (0.61 on average) were 25% off, and 100% had the right sign. So rev-vdW-DF2 missed our pass mark (0.2 eV and 25%, with differences under 50% off and 85% right in sign). Trends between faces are barely tested. No measured case had a halogen, a precursor or a large ligand, or was on Mo or a compound.", "That check is of clean faces. Among spectators only two values were checked, water's binding among O on Ru and CO's barrier to burning among O on Rh (with 0.44 of a layer, against the measured 0.5), and the mean absolute error was 0.18 eV (20% of the mean size) in rev-vdW-DF2, 0.33 (37%) in r²SCAN+rVV10, 0.18 (21%) in optB88-vdW and 0.27 (30%) in RPBE. These are too few for a pass.", "A lower arrangement may exist. A fragment that is no step's reactant has seldom had such a start.", "Of 161 random states and tops on covered faces, a search twice as long from another seed found one lower by over 0.1 eV for 29 (18%), by 1.12 eV at most, and only a higher one for 25. It found one for 1 of the 2 that had none.", "In 14 random cases with no spin in the narrower cells, VASP's r²SCAN+rVV10 gave the saddles' heights over their two ends within 0.008 eV of this program's on average (1.0% of their mean size), and 0.04 eV at worst."], "search": "The learned potential PET-MAD relaxed 124 starts, and then 64 changes to the lowest. Some were set aside, as one of the slab's atoms left its site (27 starts); a spectator rose out of contact with the slab (12 starts); it bonded to a spectator (2 starts). Another learned potential relaxed the lowest again. DFT relaxed 5 of the proposed structures.", "reaction": "0.5 H2(g) → H*", "its_energy_eV": {"covered": {"rev-vdW-DF2": -0.31, "r²SCAN+rVV10": -0.45, "optB88-vdW": -0.24, "RPBE": -0.13, "range": "0.32 eV, 113% of their mean size (0.21 eV without RPBE)", "signs": "agree"}, "clean": {"rev-vdW-DF2": -0.57, "r²SCAN+rVV10": -0.68, "optB88-vdW": -0.58, "RPBE": -0.52}}, "rise_from_the_clean_face_eV": {"rev-vdW-DF2": 0.26, "r²SCAN+rVV10": 0.23, "optB88-vdW": 0.34, "RPBE": 0.39, "range": "0.16 eV, 52% of their mean size (0.11 eV without RPBE)", "signs": "agree"}, "in_rev-vdW-DF2": {"bonded": "H to 1 W", "bonded_on_the_clean_face": "H to 1 Si", "bonds_to_the_slab_Å": {"H1–W(s)": [1.74]}, "bader_charge_e": -0.29, "work_function_eV": {"the_layer_alone": 6.91, "with_it": 6.8}, "wavenumbers_cm-1": "552 592 1886", "to_the_nearest_spectators_Å": ["H1–F(l) 2.32", "H1–F(l) 2.39", "H1–F(l) 2.64"], "structure_Å": "H1 0.00 0.00 -0.45; W(s) 0.14 0.45 -2.13; F(l) -1.71 -1.06 0.70; F(l) 1.77 -1.28 0.51; F(l) -0.13 -2.63 -0.43"}, "notes_on_the_results": {"doubts": ["H*, with the layer, moves an atom of the slab by about 1.2 Å, so it doesn't simply lie on the face as that was cut."]}, "run_times": ["a search for a fragment's layers with the learned potential PET-MAD (113 atoms): 4,293 s on 16 vCPUs (AMD EPYC).", "anneals by molecular dynamics, and relaxations with a learned potential, and not DFT (105 atoms): 107 s on one shared H100.", "relaxations with a learned potential, and not DFT, 2 runs (105 to 106 atoms): 1 to 2 s each on one shared H100.", "rev-vdW-DF2 relaxation of a slab in our DFT code, 10 runs (105 to 106 atoms): 57 to 114 s each on 16 vCPUs (AMD EPYC, Intel Xeon).", "rev-vdW-DF2 single point on a slab in our DFT code, with a search for lower electronic states, 6 runs (105 to 106 atoms): 23 to 527 s each on 16 vCPUs (AMD EPYC, Intel Xeon).", "a search for a fragment's poses with the learned potential PET-MAD (85 atoms): 98 s on 16 vCPUs (AMD EPYC).", "a search for a fragment's poses among spectators with the learned potential PET-MAD (106 atoms): 843 s on 16 vCPUs (AMD EPYC).", "r²SCAN+rVV10 single point on a slab in our DFT code, with a search for lower electronic states, 3 runs (105 to 106 atoms): 113 to 178 s each on 16 vCPUs (AMD EPYC, Intel Xeon).", "optB88-vdW single point on a slab in our DFT code, with a search for lower electronic states, 3 runs (105 to 106 atoms): 51 to 68 s each on 16 vCPUs (AMD EPYC, Intel Xeon).", "RPBE single point on a slab in our DFT code, with a search for lower electronic states, 3 runs (105 to 106 atoms): 31 to 68 s each on 16 vCPUs (AMD EPYC, Intel Xeon).", "rev-vdW-DF2 force constants of an adsorbate by finite differences in our DFT code (106 atoms): 148 s on 16 vCPUs (Intel Xeon)."]}